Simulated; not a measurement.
{"formula": "Sc4In2O9", "space_group": "P-3c1", "property": "orbital make-up of the electronic states", "method": {"name": "r²SCAN, with Löwdin's projections of the states", "program": "our DFT code", "known_error": "In our tests on 61 crystals, our DFT code and VASP agreed within 0.05 eV on a centre and 1 point on a share nine times in ten, but another choice of orbitals often changes a share by 10 to 60% of itself, and typically moves a centre by 0.1 eV, or by 0.3 for an early metal's d and 0.7 for a metal's p."}, "notes": ["Our DFT code projects the states on free atoms' orbitals, made orthogonal by Löwdin's method, and our own script averages over energy, so counts and shares are approximate.", "A shell's centre is the mean energy of the middle 80% of its filled states, over all its element's atoms, and its marks are the means around their 10% and 90% points. Its count includes its share of the bonds, so a formally empty shell has one too.", "What a shell has below the lowest energy that is counted, as in the 2s bands of N, O and F, is left out, so its count can be short.", "Energies are from the valence-band top, and states are counted down to −12 eV, or −17 for In 5s. A shell may have gaps between its marks, so its centre is a mean and needn't be a level. Weight in a distant band can pull a mark far out, and the centre too.", "The shares of the highest filled and the lowest empty state are means over any states that are degenerate with them. Those within 0.3 eV can differ, since a flatter band nearby can outweigh that state.", "The d shell of Sc is wide enough to take in part of the neighbours' states, so its weight in the filled states can be too high.", "These states are calculated without spin–orbit coupling, which would split In 5p.", "The remaining notes are on the crystal's structure and ground state.", "The gap in r²SCAN is typically 20 to 30% too narrow, by our tests."], "caution": "Some of these results are doubtful; see the notes after them.", "structure": {"cell": {"a": 5.382, "c": 14.412}, "sites": [["Sc", "4d", "1/3", "2/3", 0.022], ["Sc", "4d", "1/3", "2/3", 0.3116], ["In", "4c", 0, 0, 0.1426], ["O", "6f", 0.3069, 0, 0.25], ["O", "12g", 0.0339, 0.3764, 0.9177]], "relaxed_in": "r²SCAN", "starting_structure": "a calculated one from the Alexandria database"}, "values": {"filled_shells": {"Sc 3d": {"electrons_per_atom": 1.2, "centre_eV": -2.18, "lower_mark_eV": -3.9, "upper_mark_eV": -0.8}, "In 5s": {"electrons_per_atom": 0.6, "centre_eV": -4.59, "lower_mark_eV": -8.3, "upper_mark_eV": -2.9}, "In 5p": {"electrons_per_atom": 0.7, "centre_eV": -2.82, "lower_mark_eV": -3.6, "upper_mark_eV": -1.3}, "O 2p": {"electrons_per_atom": 5.0, "centre_eV": -1.65, "lower_mark_eV": -3.6, "upper_mark_eV": -0.3}}, "shares_within_0.3_eV_of_the_valence_band_top_percent": {"O 2p": 95, "Sc 3d": 2, "the rest": 3}, "shares_within_0.3_eV_of_the_conduction_band_bottom_percent": {"In 5s": 29, "O 2p": 14, "Sc 3d": 8, "In 5p": 2, "the rest": 47}, "shares_of_the_highest_filled_state_percent": {"O 2p": 96, "Sc 3d": 1, "the rest": 3}, "shares_of_the_lowest_empty_state_percent": {"In 5s": 27, "O 2p": 11, "Sc 3d": 6, "In 5p": 1, "the rest": 54}}, "ground_state": {"method": "r²SCAN", "program": "our DFT code", "energy_above_hull_meV_per_atom": 45, "magnetic_order": "none"}, "notes_on_the_results": {"notes": ["The rest of the states lies in shells that aren't named, such as most elements' outer s, or in no orbital, as between the atoms. At the conduction-band bottom it is so large that the named shells are a poor description. Most metals' empty p shells aren't projected on, so their neighbours' counts and shares take in part of that weight."]}, "run_times": {"this_property": ["Our DFT code, r²SCAN single point with density of states (30 atoms, 108 k-points, 576-point k-mesh for the density of states): 30 s on 16 vCPUs (AMD EPYC)."]}}